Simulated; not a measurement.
{"formula": "BaLaAgSe3", "space_group": "Cmcm", "property": "lattice thermal conductivity", "of": {"temperature_K": 600}, "method": {"name": "the phonons' Boltzmann equation by relaxation times, with three-phonon and isotope scattering, and wave-like tunnelling between branches, on forces from r²SCAN+rVV10", "program": "The DFT code and phono3py 4.13, with our own scripts for the force constants", "known_error": "In our tests near 300 K, some in PBEsol, crystals that were too anharmonic for this method or had imaginary modes came out at 0.3 to 4 times the measured value."}, "notes": ["The crystal is taken as perfectly ordered, and any mixing of its elements on one kind of site, as in a solid solution, would usually lower the conductivity, and greatly if their masses differ widely.", "An element's sites are numbered in the order in which the structure lists them.", "Wavevectors q are in the reciprocal axes of the conventional cell. After ≡ comes the shortest equivalent one.", "The remaining notes are on the crystal's structure and ground state.", "r²SCAN+rVV10 puts Cu's and Ag's filled d levels too high, so such a compound's gap is typically 0.6 to 1.1 eV too narrow, and can close."], "caution": "Some of these results are doubtful; see the notes after them.", "structure": {"cell": {"a": 4.375, "b": 14.167, "c": 11.079}, "sites": [["Ag", "4c", 0, 0.4714, 0.25], ["Ba", "4c", 0, 0.7497, 0.25], ["La", "4a", 0, 0, 0], ["Se", "4c", 0, 0.0813, 0.25], ["Se", "8f", 0, 0.3591, 0.0605]], "relaxed_in": "r²SCAN+rVV10", "starting_structure": "a calculated one from the Alexandria database"}, "values": {"conductivity_W_per_m_K": null}, "ground_state": {"method": "r²SCAN+rVV10", "program": "dft", "energy_above_hull_meV_per_atom": 0, "magnetic_order": "none"}, "notes_on_the_results": {"notes": ["The conductivity isn't settled, since the fitted force constants give imaginary phonons, among them one of 4i cm⁻¹ at the zone-boundary point q = (1, 0, 0) ≡ (0, 1, 0) (in the Brillouin zone of Cmcm), moving the atoms mostly along c, with 38% of its kinetic energy on Ba, 33% on Se (29% on Se2) and 22% on La, which may be the fit's error or a real instability.", "With the imaginary modes simply left out, phono3py gives 0.81 W/(m K) at 600 K, as a mean over directions, with principal values from 0.56 to 1.2. That is by relaxation times and tunnelling, and without four-phonon scattering. It may be far off, and counts as no value. In our test in DFT, five real crystals with modes of up to 110i cm⁻¹ came out at 0.3 to 1.9 times their measured conductivities.", "Its harmonic spectrum, by frozen waves, leaves it unsettled whether any mode is imaginary. The lowest came out at 6i cm⁻¹ at the zone-boundary point q = (1, 0, 0) ≡ (0, 1, 0)."]}, "run_times": {"this_property": ["Drawing of randomly displaced supercells: 2 s on 4 vCPUs (AMD EPYC).", "r²SCAN+rVV10 single point, 122 runs: from 11 s (36 atoms, 2×2×2 k-mesh) to 54 s (60 atoms, 2×2×2 k-mesh) on 16 vCPUs, summing to 44 min.", "r²SCAN DFPT permittivity and Born charges with their ground state (12 atoms, 40 k-points, further k-points of its own for the field's response): 41 s on 16 vCPUs (AMD EPYC).", "phono3py, harmonic phonons, after a fit of force constants to given forces (12 atoms, 750 q-points): 34 s on 16 vCPUs (AMD EPYC).", "phono3py, phonon Boltzmann transport by relaxation times with three-phonon scattering, after a fit of force constants to given forces (12 atoms, 750 q-points): 2.6 min on 16 vCPUs (Intel Xeon).", "Together these used 13 vCPU-hours."]}}